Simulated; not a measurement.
{"series": "on several surfaces: first Zr(NMe₂)₄ binds at X–H and loses NMe₂ as HNMe₂; and in this step the radical OH replaces the grafted group's NMe₂, which leaves as a radical", "what_changes": "the surface", "about": "These values are gathered from the members' own records, and the series may have further members that aren't given here. A pair of members is compared in the methods that have both. The methods disagree on it if two put it in opposite orders, each by more than any stated margin, and it's otherwise too close to tell if one is within that margin. Signs are counted likewise. A percentage is null where the mean size is within the margin. Agreement between methods doesn't show that they're right.", "quantities": [{"quantity": "the reaction energy, in eV", "methods_and_checks": ["Plane-wave PAW DFT on slabs in the DFT code, with no zero-point terms. A learned potential proposed the structures, r²SCAN+rVV10 converged them, and any other method is a single point on those. This sort of step hasn't been checked against measurements. Where 17 of our saddles' energies from the gas were set against experiments, mostly for small molecules on silicon and metals, r²SCAN+rVV10 was off by 0.38 eV on average (70% of their mean size), and too low in 16. On the same structures the error was 0.30 eV (55%) in rev-vdW-DF2, 0.28 eV (51%) in RPBE. RPBE has no dispersion term, so can put a state that dispersion binds, as it does a large adsorbed molecule, far too high. The methods' agreement is therefore also counted without it."], "members": [{"member": "hydroxylated monoclinic ZrO₂(-111), with 4.5 bridging OH per nm²", "r²SCAN+rVV10": -1.92, "HSE06-D3(BJ)": -1.76, "rev-vdW-DF2": -1.96, "RPBE": -2.52, "ωB97M-V": -1.8}, {"member": "α-cristobalite SiO₂(101) with 4.9 single silanols per nm²", "note": "Its own record lists a doubt. It counts from a metastable form of the surface, which other members may not.", "r²SCAN+rVV10": -1.77, "HSE06-D3(BJ)": -1.64, "rev-vdW-DF2": -1.77, "RPBE": -2.12, "ωB97M-V": -1.66}], "agreement": {"margin": 0.03, "all methods but RPBE": {"on_each_member's_sign": {"agree": 2, "disagree": 0}, "on_each_pair's_order": {"agree": 1, "disagree": 0}}, "all methods": {"on_each_member's_sign": {"agree": 2, "disagree": 0}, "on_each_pair's_order": {"agree": 1, "disagree": 0}}, "HSE06-D3(BJ) against r²SCAN+rVV10": {"on_each_member's_sign": {"agree": 2, "disagree": 0}, "on_each_pair's_order": {"agree": 1, "disagree": 0}, "mean_difference": 0.145, "mean_absolute_difference_as_percent_of_the_mean_size": 7.9, "mean_absolute_difference_in_changes_between_members_as_percent_of_their_mean_size": 20.0}, "rev-vdW-DF2 against r²SCAN+rVV10": {"on_each_member's_sign": {"agree": 2, "disagree": 0}, "on_each_pair's_order": {"agree": 1, "disagree": 0}, "mean_difference": -0.02, "mean_absolute_difference_as_percent_of_the_mean_size": 1.1, "mean_absolute_difference_in_changes_between_members_as_percent_of_their_mean_size": 26.7}, "ωB97M-V against r²SCAN+rVV10": {"on_each_member's_sign": {"agree": 2, "disagree": 0}, "on_each_pair's_order": {"agree": 1, "disagree": 0}, "mean_difference": 0.115, "mean_absolute_difference_as_percent_of_the_mean_size": 6.2, "mean_absolute_difference_in_changes_between_members_as_percent_of_their_mean_size": 6.7}, "RPBE against r²SCAN+rVV10": {"on_each_member's_sign": {"agree": 2, "disagree": 0}, "on_each_pair's_order": {"agree": 1, "disagree": 0}, "mean_difference": -0.475, "mean_absolute_difference_as_percent_of_the_mean_size": 25.7, "mean_absolute_difference_in_changes_between_members_as_percent_of_their_mean_size": 166.7}}}]}